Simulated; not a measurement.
{"formula": "PdCrGeO6", "space_group": "P4_2nm", "property": "relaxed structure and formation energy", "method": {"name": "r²SCAN", "program": "dft", "known_error": "On oxides and halides in our tests, it missed measured formation enthalpies by 0.07 eV per atom and volumes by 1% on average. Its competing phases and elements may have used one too. Put on one zero, their energies agreed within 0.13 meV per atom in nine of ten, but about one magnetic run in fifty ended in another state."}, "notes": ["A learned potential took the relaxation's first steps, and DFT finished it. No distortion of lower symmetry was looked for, except any that an order of spins or orbitals brings, so the crystal may be unstable against one.", "The hull is built from a list of measured and predicted phases of these elements, in the same method. Most of those were relaxed by a learned potential and then loosely by DFT, which in a few left the potential's cell as it was.", "In our tests the cohesive energies of 22 transition metals missed by 0.4 eV per atom on average, and a compound carries its elements' errors in proportion.", "A label such as O1 counts that element's sites, in the structure's order.", "Our list of phases has no other structure of this formula, so none was compared.", "Its gap is called direct or indirect in the zone of the magnetic cell, which is twice as large as the crystal's primitive cell and folds its bands.", "r²SCAN can choose the wrong magnetic order, or give one to a crystal that really has none."], "caution": "Some of these results are doubtful; see the notes after them.", "values": {"formation_energy_eV_per_atom": -1.46, "energy_above_hull_meV_per_atom": 33, "cohesive_energy_eV_per_atom": 4.63, "band_gap_eV": 0.56, "gap_is_direct": true, "least_direct_gap_eV": 0.56, "density_g_per_cm3": 6.18, "volume_Å3_per_atom": 9.77, "magnetic_order": "antiferromagnetic", "kind_of_order_is_decided_in_this_method": true, "net_moment_μB_per_formula_unit": 0.0, "dimensions_of_bonding": 3, "is_polar": true, "nearest_neighbours_Å": {"Ge–O": 1.88, "Cr–O": 1.9, "Pd–O": 1.97}, "neighbours": {"Pd": "6 O (2 at 1.97 and 4 at 1.99 Å) [PdO₆ octahedron, angles 78 to 102°]", "Cr": "6 O at 1.90 Å [CrO₆ octahedron, angles 76 to 101°]", "Ge": "6 O (2 at 1.88, 2 at 1.89 and 2 at 1.90 Å) [GeO₆ octahedron, angles 77 to 100°]", "O1": "1 Ge at 1.88 Å, 1 Cr at 1.90 Å and 1 Pd at 1.97 Å", "O2": "1 Cr at 1.90 Å, 1 Ge at 1.90 Å and 1 Pd at 1.99 Å", "O3": "1 Ge at 1.89 Å, 1 Cr at 1.90 Å and 1 Pd at 1.99 Å"}, "shortest_distances_of_other_pairs_Å": {"Cr–Ge": 2.96, "Pd–Cr": 2.96, "Pd–Ge": 2.98}, "lowest_mixture_of_other_formulas": [{"formula": "Cr5O12", "space_group": "Pbcn", "share_of_atoms": 0.378, "formation_energy_eV_per_atom": -1.969, "structure_is_from": "the Materials Project"}, {"formula": "GeO2", "space_group": "P4_2/mnm", "share_of_atoms": 0.333, "formation_energy_eV_per_atom": -1.818, "structure_is_from": "the Materials Project"}, {"formula": "Pd2O3", "space_group": "Cmmm", "share_of_atoms": 0.222, "formation_energy_eV_per_atom": -0.51, "structure_is_from": "OQMD"}, {"formula": "PdO2", "space_group": "Pnnm", "share_of_atoms": 0.067, "formation_energy_eV_per_atom": -0.449, "structure_is_by_analogy": true}], "energy_above_that_mixture_meV_per_atom": 33}, "structure": {"cell": {"a": 4.443, "c": 8.908}, "sites": [["Pd", "2a", 0, 0, 0], ["Cr", "2a", 0, 0, 0.3328], ["Ge", "2a", 0, 0, 0.6654], ["O", "4c", 0.1866, 0.1866, 0.501], ["O", "4c", 0.1985, 0.1985, 0.8261], ["O", "4c", 0.1998, 0.1998, 0.1729]], "relaxed_in": "r²SCAN", "before_relaxation": {"source": "a calculated one from the Alexandria database", "space_group": "P4_2nm", "cell": {"a": 4.517, "c": 9.069}, "sites": [["Pd", "2a", 0, 0, 0], ["Cr", "2a", 0, 0, 0.3325], ["Ge", "2a", 0, 0, 0.6651], ["O", "4c", 0.1864, 0.1864, 0.5016], ["O", "4c", 0.1963, 0.1963, 0.8258], ["O", "4c", 0.1996, 0.1996, 0.1722]]}}, "notes_on_the_results": {"notes": ["Through its 6 O, Pd shares edges with 1 Cr and 1 Ge, and corners with 4 Cr and 4 Ge. Through its 6 O, Cr shares edges with 1 Pd and 1 Ge, and corners with 4 Pd and 4 Ge. Through its 6 O, Ge shares edges with 1 Pd and 1 Cr, and corners with 4 Pd and 4 Cr.", "The formation energy is relative to fcc Pd (ferromagnetic in r²SCAN, unlike the real metal; the moments lower that metal by about 10 meV per Pd atom), antiferromagnetic bcc Cr, diamond Ge and O₂ molecules.", "Without a U, the gap in r²SCAN of a compound with moments on an open d shell can be several times too narrow."]}, "run_times": {"relaxation_and_ground_state": ["The learned potential PET-OMat, first guess at the structure, which DFT may not use (18 atoms): 11 s on 4 vCPUs (AMD EPYC).", "r²SCAN single point, 10 runs (18 atoms): from 15 s (100 k-points, light settings) to 40 s (216 k-points, spin-polarised) on 4 vCPUs (AMD EPYC), summing to 4.5 min.", "r²SCAN single point, 12 runs (spin-polarised): from 13 s (36 atoms, 75 k-points, light settings) to 62 s (72 atoms, 32 k-points, light settings) on 16 vCPUs (AMD EPYC), summing to 5.4 min.", "r²SCAN relaxation, 3 runs (spin-polarised): from 17 s (18 atoms, 100 k-points, 6 steps) to 48 s (36 atoms, 64 k-points, 5 steps) on 16 vCPUs (AMD EPYC), summing to 86 s.", "r²SCAN single point with band energies, 2 runs (36 atoms, 144 k-points, spin-polarised): 48 s (bands at 26 k-points) and 80 s (bands at 59 k-points) on 16 vCPUs (AMD EPYC).", "Together these used 2.7 vCPU-hours."]}}